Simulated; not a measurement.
{"formula": "K6MoP4", "space_group": "P6_3mc", "property": "relaxed structure and formation energy", "method": {"name": "r²SCAN+rVV10", "program": "dft"}, "notes": ["A learned potential took the relaxation's first steps, and DFT finished it. No distortion of lower symmetry was looked for, except any that an order of spins or orbitals brings, so the crystal may be unstable against one.", "The hull is built from a list of measured and predicted phases of these elements, in the same method. Most of those were relaxed by a learned potential and then loosely by DFT, which in a few left the potential's cell as it was.", "In our tests the cohesive energies of 22 transition metals missed by 0.4 eV per atom on average, and a compound carries its elements' errors in proportion.", "A label such as K1 counts that element's sites, in the structure's order.", "The formation energy is relative to bcc K, bcc Mo and black P (measured enthalpies usually start from red P or else from white P, which lies higher).", "Our list of phases has no other structure of this formula, so none was compared."], "caution": "Some of these results are doubtful; see the notes after them.", "values": {"formation_energy_eV_per_atom": -0.554, "energy_above_hull_meV_per_atom": 0, "cohesive_energy_eV_per_atom": 2.89, "band_gap_eV": 1.04, "gap_is_direct": false, "least_direct_gap_eV": 1.14, "density_g_per_cm3": 2.21, "volume_Å3_per_atom": 30.98, "magnetic_order": "none", "dimensions_of_bonding": 3, "is_polar": true, "nearest_neighbours_Å": {"Mo–P": 2.3, "K–P": 3.22}, "neighbours": {"K1": "4 P (1 at 3.22, 1 at 3.24 and 2 at 3.30 Å) [KP₄, with angles of 71, 103, 109 and 139°]", "K2": "6 P at 3.27 to 3.72 Å, 1 Mo at 3.54 Å and 2 K at 3.65 Å", "Mo": "4 P (1 at 2.30 and 3 at 2.32 Å) [MoP₄ tetrahedron]", "P1": "1 Mo at 2.30 Å and 9 K (3 at 3.24, 3 at 3.43 and 3 at 3.72 Å)", "P2": "1 Mo at 2.32 Å and 7 K at 3.22 to 3.40 Å"}, "lowest_mixture_of_other_formulas": [{"formula": "K3P", "space_group": "P6_3/mmc", "share_of_atoms": 0.468, "formation_energy_eV_per_atom": -0.36, "structure_is_from": "the Materials Project"}, {"formula": "K5P4", "space_group": "C2/m", "share_of_atoms": 0.351, "formation_energy_eV_per_atom": -0.547, "structure_is_by_analogy": true}, {"formula": "MoP", "space_group": "P-6m2", "share_of_atoms": 0.182, "formation_energy_eV_per_atom": -0.726, "structure_is_from": "the Materials Project"}], "energy_above_that_mixture_meV_per_atom": -62}, "structure": {"cell": {"a": 9.984, "c": 7.897}, "sites": [["K", "6c", 0.1458, 0.8542, 0], ["K", "6c", 0.4683, 0.5317, 0.3151], ["Mo", "2b", "1/3", "2/3", 0.7065], ["P", "2b", "1/3", "2/3", 0.9976], ["P", "6c", 0.2058, 0.7942, 0.6137]], "relaxed_in": "r²SCAN+rVV10", "before_relaxation": {"source": "a calculated one from the Alexandria database", "space_group": "P6_3mc", "cell": {"a": 10.069, "c": 8.014}, "sites": [["K", "6c", 0.146, 0.854, 0], ["K", "6c", 0.4677, 0.5323, 0.3192], ["Mo", "2b", "1/3", "2/3", 0.7099], ["P", "2b", "1/3", "2/3", 0.9988], ["P", "6c", 0.206, 0.794, 0.6178]]}}, "notes_on_the_results": {"notes": ["The relaxed crystal is itself among the listed phases, one from Alexandria.", "No moments survive from a start with parallel spins.", "The band gap is indirect, from Γ to K. The least direct gap lies at K.", "At its size, the gap in r²SCAN+rVV10 is typically 20 to 40% too narrow, by our tests, and can be under half the real one."], "on_the_method": {"known_error": "On compounds with a large volume per atom in our tests, it missed measured formation enthalpies by 0.06 eV per atom and volumes by 1.7% on average. Its competing phases and elements may have used any of our builds. Put on one zero, their energies agreed within 0.13 meV per atom in nine of ten, but about one magnetic run in fifty ended in another state."}}, "run_times": {"relaxation_and_ground_state": ["The learned potential PET-MAD, first guess at the structure, which DFT may not use (22 atoms): 12 s on 4 vCPUs (Intel Xeon).", "r²SCAN+rVV10 single point, 2 runs (22 atoms): 14 s (80 k-points) and 18 s (3×3×3 k-mesh, spin-polarised) on 16 vCPUs (Intel Xeon).", "r²SCAN+rVV10 relaxation (22 atoms, 36 k-points, 6 steps): 57 s on 16 vCPUs (Intel Xeon).", "r²SCAN+rVV10 single point with band energies, 2 runs (22 atoms, 3×3×3 k-mesh): 7 s (bands at 18 k-points) and 30 s (bands at 41 k-points) on 16 vCPUs.", "Together these used 34 vCPU-minutes."]}}